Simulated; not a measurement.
{"formula": "La4Au5Zn3", "space_group": "Pm", "property": "electric field gradients and quadrupole couplings", "method": {"name": "r²SCAN", "program": "dft", "known_error": "These runs use's own PAW data, which differ from the ground state's."}, "notes": ["The gradients are for atoms at rest. Vzz is the tensor's principal value of largest size. A coupling is the size of eQVzz/h, for the isotope's tabulated quadrupole moment Q (Stone, IAEA, INDC(NDS)-0833, 2021). A site's number counts its element's sites in the structure's order.", "Spin–orbit coupling is left out, which can move the gradients at and beside Au. In our tests it moved some heavy elements' by next to nothing, and Bi's in Bi₂Se₃ by over half."], "structure": {"cell": {"a": 7.418, "b": 4.648, "c": 8.076, "beta": 90.5}, "sites": [["La", "1a", 0, 0, 0], ["La", "1a", 0.4975, 0, 0.0554], ["La", "1b", 0.0065, 0.5, 0.5466], ["La", "1b", 0.5108, 0.5, 0.4952], ["Au", "1a", 0.2332, 0, 0.3613], ["Au", "1a", 0.7165, 0, 0.7068], ["Au", "1a", 0.7838, 0, 0.3638], ["Au", "1b", 0.2804, 0.5, 0.859], ["Au", "1b", 0.7805, 0.5, 0.1681], ["Zn", "1a", 0.2986, 0, 0.6937], ["Zn", "1b", 0.215, 0.5, 0.1916], ["Zn", "1b", 0.7009, 0.5, 0.8513]], "relaxed_in": "r²SCAN", "starting_structure": "a guess, made by putting other elements into another crystal's structure, and relaxing or resizing it with learned potentials"}, "values": {"sites": {"La1": {"Vzz_1e21_V_per_m2": 3.67, "asymmetry": 0.13, "isotope": "139La", "quadrupole_coupling_size_MHz": 18.3, "highest_NQR_line_MHz": 3.91}, "La2": {"Vzz_1e21_V_per_m2": 4.26, "asymmetry": 0.22, "isotope": "139La", "quadrupole_coupling_size_MHz": 21.2, "highest_NQR_line_MHz": 4.52}, "La3": {"Vzz_1e21_V_per_m2": 3.79, "asymmetry": 0.43, "isotope": "139La", "quadrupole_coupling_size_MHz": 18.9, "highest_NQR_line_MHz": 3.97}, "La4": {"Vzz_1e21_V_per_m2": 4.77, "asymmetry": 0.78, "isotope": "139La", "quadrupole_coupling_size_MHz": 23.8, "highest_NQR_line_MHz": 4.76}, "Au1": {"Vzz_1e21_V_per_m2": 40.9, "asymmetry": 0.01, "Vzz_axis": "at 87° to its shortest bond (to Zn)", "isotope": "197Au", "quadrupole_coupling_size_MHz": 541, "highest_NQR_line_MHz": 270}, "Au2": {"Vzz_1e21_V_per_m2": 30.4, "asymmetry": 0.37, "Vzz_axis": "at 86° to its shortest bond (to Zn)", "isotope": "197Au", "quadrupole_coupling_size_MHz": 402, "highest_NQR_line_MHz": 206}, "Au3": {"Vzz_1e21_V_per_m2": 32.3, "asymmetry": 0.32, "Vzz_axis": "at 84° to its shortest bond (to Au)", "isotope": "197Au", "quadrupole_coupling_size_MHz": 428, "highest_NQR_line_MHz": 217}, "Au4": {"Vzz_1e21_V_per_m2": 32.7, "asymmetry": 0.01, "Vzz_axis": "at 87° to its shortest bond (to Zn)", "isotope": "197Au", "quadrupole_coupling_size_MHz": 433, "highest_NQR_line_MHz": 216}, "Au5": {"Vzz_1e21_V_per_m2": 29.0, "asymmetry": 0.52, "Vzz_axis": "at 90° to its shortest bond (to Zn)", "isotope": "197Au", "quadrupole_coupling_size_MHz": 384, "highest_NQR_line_MHz": 201}, "Zn1": {"Vzz_1e21_V_per_m2": 7.44, "asymmetry": 0.0, "isotope": "67Zn", "quadrupole_coupling_size_MHz": 21.9, "highest_NQR_line_MHz": 6.58}, "Zn2": {"Vzz_1e21_V_per_m2": 8.43, "asymmetry": 0.03, "isotope": "67Zn", "quadrupole_coupling_size_MHz": 24.9, "highest_NQR_line_MHz": 7.46}, "Zn3": {"Vzz_1e21_V_per_m2": 8.25, "asymmetry": 0.11, "isotope": "67Zn", "quadrupole_coupling_size_MHz": 24.4, "highest_NQR_line_MHz": 7.29}}}, "ground_state": {"method": "r²SCAN", "program": "dft", "energy_above_hull_meV_per_atom": 7, "magnetic_order": "none"}, "notes_on_the_results": {"notes": ["By Löwdin's projections in the DFT code, Au1's d orbitals hold 9.63 electrons, and dxy + dx²−y² − (dxz + dyz)/2 − dz² is −0.02, with z along the axis of Vzz; Au3's d orbitals hold 9.64 electrons, and dxy + dx²−y² − (dxz + dyz)/2 − dz² is −0.01, with z along the axis of Vzz; Au4's d orbitals hold 9.63 electrons, and dxy + dx²−y² − (dxz + dyz)/2 − dz² is −0.01, with z along the axis of Vzz. These counts move charge from anions to cations, so they compare only between sites with like neighbours, and to about 0.03 electron. A positive imbalance makes Vzz more positive, but uneven p orbitals, which aren't counted, often outweigh it.", "The gradient at Au1, Au2, Au3, Au4 and Au5 is less sure than the known error says. Those of linear gold(I) were 11 to 38% too small, and those of square-planar gold(III) up to 1.9 mm/s off, most of all where the measured one is near zero.", "At La1, La2, La3, La4, Zn1, Zn2 and Zn3, a coarser mesh of k-points may change the gradient by up to a quarter, or by 0.04 × 10²¹ V/m² where it is small."]}, "run_times": {"this_property": ["r²SCAN single point with electric field gradients (12 atoms, 672 k-points): 46 s on 16 vCPUs (Intel Xeon).", "r²SCAN single point with electric field gradients on a coarser k-mesh as a check (12 atoms, 320 k-points): 2.6 min on 4 vCPUs (Intel Xeon).", "r²SCAN single point (12 atoms, 320 k-points): 48 s on 16 vCPUs (AMD EPYC).", "Together these used 35 vCPU-minutes."]}}